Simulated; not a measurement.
{"formula": "(NH3OH)2TiF6·2H2O", "space_group": "P2_1/c", "property": "effective masses", "method": {"name": "r²SCAN+U+rVV10 without spin–orbit coupling or phonons, as the bare bands' conductivity masses, averaged over each edge's carriers at 300 K", "program": "The DFT code and BoltzTraP2 26.3.1", "known_error": "We have no test on crystals of molecules or on bands as narrow as its electrons' and holes', whose masses depend strongly on the functional and the U, and whose real carriers often hop as small polarons."}, "notes": ["A carrier's mass is the harmonic mean over directions.", "The distance to the next band is the least at one k-point, among the states within 0.1 eV of the edge.", "A density-of-states mass gives the effective density of states at 300 K, and can lie under the conductivity mass where a band isn't parabolic.", "Values are capped at 50 mₑ. A heavier mass is only rough, and the interpolation's noise can make it far too light.", "Coordinates of k are in the reciprocal axes of the conventional cell.", "The remaining notes are on the crystal's structure and ground state.", "In our tests on five chlorides and bromides, the gap in r²SCAN with a U was up to 1.5 eV too narrow. We have tested no fluoride, whose gap may be several eV too narrow."], "values": {"electron_mass_mₑ": "over 50", "electron_masses_by_direction_mₑ": {"at 3° from c": "over 50", "along b": "over 50", "at 3° from the normal to the bc plane": "over 50"}, "electron_density_of_states_mass_mₑ": 42, "effective_density_of_conduction_states_at_300_K_per_cm3": 6.9e+21, "conduction_bottom_at": "zone-boundary point k = (0.5, 0, 0)", "distance_to_the_next_conduction_band_eV": 0.0, "hole_mass_mₑ": 7.2, "hole_masses_by_direction_mₑ": {"along b": 3.4, "at 12° from c": 12, "at 12° from the normal to the bc plane": 31}, "hole_density_of_states_mass_mₑ": 8.3, "effective_density_of_valence_states_at_300_K_per_cm3": 6e+20, "valence_top_at": "zone-boundary point k = (0.5, 0, 0)", "distance_to_the_next_valence_band_eV": 0.0}, "structure": {"cell": {"a": 6.011, "b": 9.954, "c": 7.389, "beta": 110.94}, "sites": [["N", "4e", 0.3938, 0.202, 0.7882], ["H", "4e", 0.1438, 0.6257, 0.1665], ["H", "4e", 0.163, 0.6225, 0.9579], ["H", "4e", 0.2332, 0.2438, 0.778], ["H", "4e", 0.3308, 0.0536, 0.6085], ["H", "4e", 0.4382, 0.1268, 0.8908], ["H", "4e", 0.5261, 0.224, 0.3267], ["Ti", "2a", 0, 0, 0], ["O", "4e", 0.2488, 0.6041, 0.0955], ["O", "4e", 0.3751, 0.1505, 0.6059], ["F", "4e", -0.0286, 0.1452, 0.1533], ["F", "4e", 0.0543, 0.6141, 0.7116], ["F", "4e", 0.3265, 0.0341, 0.0743]], "relaxed_in": "r²SCAN+U+rVV10 (U = 1.4 eV on Ti)", "starting_structure": "a measured one from the Crystallography Open Database"}, "ground_state": {"method": "r²SCAN+U+rVV10", "program": "dft", "energy_above_hull_meV_per_atom": 126, "magnetic_order": "none"}, "notes_on_the_results": {"notes": ["Electrons, whose edge lies at the zone-boundary point k = (0.5, 0, 0): 110 mₑ at 3° from c, 130 along b and 140 at 3° from the normal to the bc plane, with a harmonic mean of 120. Their density-of-states mass, with all bands and valleys, is 42.1 mₑ. At the edge's own wavevector, the next band lies 0.01 eV higher. Among the states within 0.1 eV of the edge, that vertical distance falls to zero.", "The remaining notes are on the crystal's structure and ground state.", "Its volume ends 5% smaller than in the measured structure from which it began. The calculation leaves out thermal and zero-point expansion."]}, "run_times": {"this_property": ["r²SCAN+U+rVV10 single point with band energies, 6 runs (50 atoms, 108 k-points): from 29 s (bands at 1 k-point) to 2.2 min (bands at 320 k-points) on 16 vCPUs, summing to 7.8 min.", "BoltzTraP2, band interpolation and Boltzmann transport (50 atoms, 10 bands, 446 irreducible k-points): 7 s on 4 vCPUs (AMD EPYC).", "Together these used 2.1 vCPU-hours."]}}